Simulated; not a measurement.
{"material": "amorphous SiO₂/largely crystalline HfO₂ with an oxide layer of 75% Ta and 25% In", "family": "dipole layers between amorphous silica and largely crystalline hafnia", "design": {"dopant": "In", "codopant": "Ta", "share": 75}, "added_cations_1e14_per_cm2": {"In": 1.81, "Ta": 5.44}, "method": "Learned potentials made this structure. NEP89 quenched the two films, and PET-MAD relaxed them, and then, with every mass set to 25 u, melted the middle of the stack at 5000 K, held it at 3200 K for 4.5 ps, cooled it to 1400 K in 9 ps and then to 100 K, and relaxed it. r²SCAN at 500 eV (PAW, Γ point, dipole correction) then relaxed it for up to 12 steps, towards 0.12 eV/Å. Atoms tagged 0 stayed where the potentials put them, and those tagged 2 moved as one body. The undoped stacks' and crystalline oxides' values were calculated beforehand in the DFT code, with the same PAW files. A threshold shift is the vacuum step of a blank, which is the same stack with a layer of HfO₂, less this stack's.", "check_against_measurements": "This method missed its check: for six elements, differences between mean shifts were 0.32 V off, where 0.25 was allowed and predicting no change gives 0.44. That supports a large change's direction, and not its size. The other quantities are unchecked. No measured shift was compared for In.", "limits": "There is no silicon channel, gate metal or fixed charge, and the layer was put at the interface by hand. The potentials have no explicit long-range electrostatics. PET-MAD's energies favour large dipoles more than r²SCAN's do, so it probably exaggerates differences between layers. The slab's free faces can set its gap. The melt's height is fixed by an assumed volume for each oxide, which the added thickness mostly repeats.", "note": "This is one small glass. Its step scatters from glass to glass by 0.6 to 1.2 V, depending on the layer, so only the mean of many is a prediction. A state's shares are as the DFT code divides it among the atoms, and another division would give other shares.", "zero_of_the_shifts": "The blank only adds HfO₂ to HfO₂, which should shift nothing, yet its vacuum step lies 0.26 ± 0.05 V from that of the stack with no layer, for an unknown cause. So the zero of these shifts is unsure by about that much, and those from the blank were mostly more negative than the measured ones. This layer's mean shift is negative from the blank and positive from the stack with no layer, so the calculation doesn't show which way it moves a threshold.", "threshold_shift_of_all_cells_V": {"mean": -0.148, "standard_error": 0.063, "cells": 125, "mean_from_the_stack_with_no_layer": 0.108}, "r2SCAN": {"vacuum_step_hafnia_less_silica_eV": -0.814, "slab_gap_eV": 3.593, "highest_filled_state_shares": {"O": 0.95, "Si": 0.01, "Hf": 0.04, "Ta": 0.0, "In": 0.01}, "lowest_empty_state_shares": {"O": 0.35, "Si": 0.03, "Hf": 0.01, "Ta": 0.61, "In": 0.0}, "threshold_shift_V": -0.213, "largest_force_left_eV_per_angstrom": 0.049, "dopants": {"In": {"effective_coordination_number": 4.55, "oxygen_bond_angstrom": 2.108, "share_of_its_oxygens_on_Si": 0.22, "share_of_its_oxygens_on_Hf": 0.67}, "Ta": {"effective_coordination_number": 4.51, "oxygen_bond_angstrom": 1.902, "share_of_its_oxygens_on_Si": 0.28, "share_of_its_oxygens_on_Hf": 0.52}}, "Si_O_Si_bridges": 43, "oxygens_on_one_Si": 10, "O_O_bonds": 0}, "structure_from_the_learned_potentials": {"cell_angstrom": [10.5, 10.5, 30.0], "elements": "O Si O Si O O O O O O Si O Si O O O O Si O Si O O O Si O O Si O O O O Si Si Si O O Si O Si O O O O O O O Si Si Si O Si O Si Si O Si O O O O Si O Si Si O O O O O O Si O O Hf O O O O O O O Hf O O Hf O O Hf Hf Hf Hf O O O O O Hf O O O O O Hf O Hf Hf Hf O Hf O Hf Hf O O O Hf O Hf Hf O O O O Hf O O O O O O Hf O O Hf O O Hf O O Hf Hf O O O O Ta In O O Ta Ta O Ta O O O O Ta O Ta O O O O O In O O O O", "tags": "10001100010110110101101110011001111100011100111000100111100001000000010011211212221112221112221121211221212112211211211221221222211222112112221111111111111111111111111111", "positions_angstrom": [[1.011, 3.147, 10.587], [8.499, 0.38, 6.658], [6.005, 5.307, 8.25], [9.253, 5.872, 7.193], [9.046, 1.441, 11.474], [6.825, 3.814, 10.291], [2.183, 1.842, 8.439], [8.112, 10.235, 8.101], [0.698, 2.908, 6.519], [6.288, 9.087, 9.696], [9.8, 2.844, 7.366], [0.265, 7.265, 10.561], [0.974, 1.877, 9.546], [5.594, 0.103, 7.632], [2.258, 5.6, 10.618], [3.038, 3.494, 12.086], [1.512, 9.627, 8.108], [6.907, 8.785, 11.167], [10.091, 1.973, 8.702], [9.254, 6.924, 10.107], [4.238, 3.978, 9.761], [7.318, 10.379, 5.646], [6.818, 1.128, 9.895], [3.504, 4.649, 11.015], [7.154, 10.181, 11.96], [7.854, 5.862, 6.361], [1.434, 7.113, 6.344], [10.243, 9.856, 12.626], [2.675, 8.191, 10.091], [1.994, 0.681, 6.078], [9.397, 4.352, 7.732], [2.844, 7.404, 14.069], [10.485, 0.755, 11.886], [1.418, 3.226, 12.188], [2.145, 7.411, 12.563], [7.855, 8.504, 13.92], [5.011, 2.874, 6.443], [5.503, 6.865, 6.143], [4.252, 7.87, 6.151], [5.798, 7.936, 11.933], [4.412, 6.888, 13.922], [0.848, 0.57, 10.509], [9.069, 6.907, 8.457], [4.816, 9.271, 5.435], [8.327, 8.03, 10.881], [4.597, 5.623, 11.65], [10.113, 5.119, 13.867], [2.5, 8.381, 8.499], [2.096, 2.129, 6.834], [8.59, 2.023, 6.636], [5.355, 6.594, 12.664], [5.71, 4.23, 5.862], [5.738, 3.947, 9.127], [1.824, 7.118, 11.001], [8.759, 5.5, 10.786], [7.438, 1.172, 11.407], [0.908, 4.432, 13.126], [1.685, 7.072, 7.963], [0.053, 6.23, 6.225], [9.991, 10.393, 6.352], [1.025, 9.971, 6.577], [6.732, 5.703, 12.863], [6.66, 10.376, 8.814], [6.28, 5.552, 6.649], [3.852, 8.416, 7.618], [5.303, 1.534, 5.561], [3.381, 3.003, 6.409], [5.571, 2.79, 7.988], [1.128, 8.597, 5.749], [0.871, 1.807, 12.792], [5.718, 0.02, 6.009], [2.946, 6.941, 5.658], [3.048, 0.238, 18.96], [7.916, 7.671, 17.902], [6.419, 9.17, 22.745], [6.196, 3.963, 14.939], [8.275, 7.625, 20.018], [6.417, 3.924, 22.746], [1.299, 4.038, 17.026], [8.17, 3.598, 24.557], [8.169, 8.849, 24.558], [4.667, 5.038, 23.04], [3.044, 2.993, 18.833], [1.086, 10.456, 20.934], [5.816, 2.074, 14.338], [9.918, 9.172, 22.742], [1.176, 1.155, 24.505], [8.168, 10.286, 23.032], [1.32, 4.025, 19.072], [3.08, 1.662, 20.376], [9.871, 1.088, 20.36], [9.921, 1.197, 22.551], [4.67, 1.155, 24.504], [2.915, 3.925, 22.747], [0.117, 10.492, 18.567], [0.982, 7.713, 20.461], [4.669, 10.285, 23.033], [4.866, 10.391, 20.814], [1.166, 3.595, 24.565], [8.207, 0.037, 20.904], [4.657, 5.714, 20.788], [6.418, 6.448, 22.555], [2.918, 7.701, 24.137], [9.88, 4.676, 19.084], [2.918, 2.448, 24.132], [8.137, 3.826, 19.234], [9.918, 2.451, 24.133], [6.048, 7.984, 18.957], [1.62, 9.264, 19.352], [1.164, 8.848, 24.559], [1.168, 5.036, 23.039], [9.901, 6.459, 20.253], [8.921, 1.89, 18.628], [2.921, 1.202, 22.545], [8.015, 2.625, 20.775], [2.82, 6.523, 20.393], [4.664, 3.596, 24.561], [6.499, 6.516, 20.397], [4.841, 9.615, 18.851], [9.921, 3.92, 22.746], [8.161, 1.158, 24.502], [1.235, 5.178, 20.91], [1.174, 6.408, 24.509], [1.167, 10.288, 23.032], [3.438, 8.266, 19.613], [2.923, 6.451, 22.552], [2.917, 9.176, 22.75], [9.918, 6.447, 22.555], [8.17, 6.407, 24.51], [2.081, 6.518, 15.127], [6.45, 1.33, 20.541], [6.416, 1.198, 22.546], [4.669, 8.845, 24.558], [6.419, 7.699, 24.137], [6.91, 5.432, 18.715], [1.018, 2.424, 20.32], [9.918, 7.704, 24.134], [4.868, 2.507, 20.612], [7.188, 6.528, 16.402], [6.416, 2.45, 24.13], [8.17, 5.037, 23.037], [4.668, 6.405, 24.514], [7.22, 3.248, 17.442], [8.131, 5.268, 20.92], [4.635, 4.925, 17.012], [3.659, 10.496, 15.347], [3.223, 3.446, 16.77], [9.814, 7.013, 18.11], [9.518, 0.872, 16.241], [9.563, 8.397, 13.696], [0.412, 10.114, 16.644], [1.425, 8.64, 17.421], [7.682, 4.446, 11.906], [6.322, 0.634, 18.594], [10.28, 8.776, 15.4], [6.927, 1.227, 15.637], [4.548, 9.802, 16.792], [6.403, 4.822, 16.612], [8.055, 9.565, 17.383], [7.882, 0.963, 17.238], [4.079, 2.061, 15.544], [9.977, 5.303, 15.423], [2.139, 5.878, 18.639], [6.835, 2.361, 12.427], [9.896, 6.599, 13.178], [0.841, 6.238, 16.752], [1.858, 0.562, 15.947], [8.942, 4.093, 13.228], [2.908, 8.97, 14.522], [4.801, 0.373, 13.907]]}, "structure_after_r2SCAN": {"cell_angstrom": [10.5, 10.5, 30.0], "elements": "O Si O Si O O O O O O Si O Si O O O O Si O Si O O O Si O O Si O O O O Si Si Si O O Si O Si O O O O O O O Si Si Si O Si O Si Si O Si O O O O Si O Si Si O O O O O O Si O O Hf O O O O O O O Hf O O Hf O O Hf Hf Hf Hf O O O O O Hf O O O O O Hf O Hf Hf Hf O Hf O Hf Hf O O O Hf O Hf Hf O O O O Hf O O O O O O Hf O O Hf O O Hf O O Hf Hf O O O O Ta In O O Ta Ta O Ta O O O O Ta O Ta O O O O O In O O O O", "tags": "10001100010110110101101110011001111100011100111000100111100001000000010011211212221112221112221121211221212112211211211221221222211222112112221111111111111111111111111111", "positions_angstrom": [[1.012, 3.087, 10.589], [8.499, 0.38, 6.658], [6.005, 5.307, 8.25], [9.253, 5.872, 7.193], [9.134, 1.327, 11.416], [6.826, 3.794, 10.279], [2.183, 1.842, 8.439], [8.112, 10.235, 8.101], [0.698, 2.908, 6.519], [6.326, 9.055, 9.665], [9.8, 2.844, 7.366], [0.303, 7.201, 10.555], [0.977, 1.842, 9.531], [5.594, 0.103, 7.632], [2.315, 5.547, 10.6], [3.09, 3.382, 12.036], [1.512, 9.627, 8.108], [6.946, 8.719, 11.129], [10.091, 1.973, 8.702], [9.294, 6.856, 10.099], [4.235, 3.953, 9.725], [7.318, 10.379, 5.646], [6.841, 1.11, 9.884], [3.54, 4.581, 11.015], [7.22, 10.109, 11.917], [7.854, 5.862, 6.361], [1.434, 7.113, 6.344], [10.335, 9.716, 12.521], [2.692, 8.161, 10.082], [1.994, 0.681, 6.078], [9.397, 4.352, 7.732], [2.942, 7.26, 14.017], [10.567, 0.634, 11.831], [1.479, 3.1, 12.167], [2.209, 7.318, 12.531], [7.958, 8.401, 13.872], [5.011, 2.874, 6.443], [5.503, 6.865, 6.143], [4.252, 7.87, 6.151], [5.837, 7.845, 11.861], [4.524, 6.798, 13.89], [0.909, 0.501, 10.44], [9.069, 6.907, 8.457], [4.816, 9.271, 5.435], [8.366, 7.95, 10.88], [4.671, 5.497, 11.67], [10.184, 4.942, 13.836], [2.5, 8.381, 8.499], [2.096, 2.129, 6.834], [8.59, 2.023, 6.636], [5.453, 6.506, 12.632], [5.71, 4.23, 5.862], [5.738, 3.947, 9.127], [1.869, 7.058, 10.978], [8.831, 5.413, 10.735], [7.53, 1.09, 11.357], [0.994, 4.301, 13.104], [1.685, 7.072, 7.963], [0.053, 6.23, 6.225], [9.991, 10.393, 6.352], [1.025, 9.971, 6.577], [6.852, 5.658, 12.829], [6.66, 10.376, 8.814], [6.28, 5.552, 6.649], [3.852, 8.416, 7.618], [5.303, 1.534, 5.561], [3.381, 3.003, 6.409], [5.571, 2.79, 7.988], [1.128, 8.597, 5.749], [0.957, 1.666, 12.752], [5.718, 0.02, 6.009], [2.946, 6.941, 5.658], [3.333, -0.142, 18.793], [8.21, 7.401, 17.758], [6.721, 8.749, 22.54], [6.459, 3.717, 14.79], [8.553, 7.268, 19.887], [6.718, 3.502, 22.542], [1.542, 3.707, 16.837], [8.471, 3.176, 24.353], [8.47, 8.427, 24.354], [4.968, 4.616, 22.835], [3.306, 2.643, 18.676], [1.396, 10.081, 20.733], [6.038, 1.821, 14.257], [10.219, 8.75, 22.537], [1.477, 0.734, 24.3], [8.469, 9.865, 22.827], [1.558, 3.644, 18.895], [3.317, 1.281, 20.196], [10.146, 0.705, 20.174], [10.222, 0.775, 22.346], [4.971, 0.734, 24.3], [3.217, 3.503, 22.542], [0.386, 10.144, 18.408], [1.299, 7.327, 20.286], [4.971, 9.864, 22.828], [5.203, 9.949, 20.613], [1.468, 3.174, 24.36], [8.499, -0.351, 20.695], [4.955, 5.33, 20.579], [6.72, 6.026, 22.351], [3.219, 7.28, 23.932], [10.15, 4.353, 18.876], [3.219, 2.027, 23.927], [8.428, 3.466, 19.043], [10.22, 2.029, 23.928], [6.362, 7.64, 18.785], [1.906, 8.875, 19.153], [1.465, 8.427, 24.354], [1.47, 4.614, 22.835], [10.178, 6.11, 20.091], [9.233, 1.569, 18.442], [3.222, 0.78, 22.34], [8.284, 2.244, 20.574], [3.12, 6.136, 20.188], [4.965, 3.174, 24.356], [6.79, 6.141, 20.212], [5.125, 9.242, 18.66], [10.223, 3.499, 22.541], [8.462, 0.737, 24.298], [1.539, 4.781, 20.702], [1.476, 5.986, 24.304], [1.468, 9.866, 22.827], [3.724, 7.869, 19.368], [3.224, 6.03, 22.348], [3.218, 8.754, 22.545], [10.219, 6.026, 22.35], [8.471, 5.986, 24.306], [2.215, 6.282, 15.008], [6.723, 0.948, 20.348], [6.718, 0.776, 22.342], [4.971, 8.424, 24.354], [6.72, 7.278, 23.932], [7.189, 5.065, 18.533], [1.272, 2.054, 20.139], [10.22, 7.282, 23.93], [5.117, 2.087, 20.448], [7.464, 6.268, 16.26], [6.718, 2.029, 23.925], [8.472, 4.616, 22.833], [4.97, 5.983, 24.31], [7.522, 2.916, 17.23], [8.415, 4.884, 20.72], [4.937, 4.683, 16.863], [3.888, 10.276, 15.262], [3.505, 3.234, 16.667], [10.098, 6.727, 18.0], [9.806, 0.617, 16.067], [9.654, 8.244, 13.58], [0.678, 9.848, 16.498], [1.668, 8.317, 17.217], [7.753, 4.365, 11.875], [6.614, 0.294, 18.389], [10.467, 8.552, 15.231], [7.221, 0.91, 15.43], [4.838, 9.487, 16.611], [6.705, 4.555, 16.476], [8.384, 9.275, 17.208], [8.163, 0.68, 17.052], [4.38, 1.814, 15.509], [10.084, 5.049, 15.4], [2.434, 5.491, 18.438], [6.951, 2.278, 12.351], [9.95, 6.415, 13.153], [1.07, 5.908, 16.656], [2.129, 0.382, 15.932], [9.028, 3.934, 13.156], [2.982, 8.817, 14.467], [4.956, 0.171, 13.77]]}, "run_times": ["melt and quench of 2 cells with the learned potential PET-MAD, 64 runs (170 atoms): 2,376 to 5,275 s each on 4 vCPUs (AMD EPYC, Intel Xeon).", "r²SCAN relaxation, 128 runs (170 atoms): 103 to 959 s each on 16 vCPUs (AMD EPYC, Intel Xeon).", "HSE06 single point, 4 runs (170 atoms): 453 to 756 s each on 16 vCPUs (AMD EPYC, Intel Xeon)."]}